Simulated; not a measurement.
{"formula": "Gd2GeI2", "space_group": "P-3m1", "property": "refractive index and optical absorption", "method": {"name": "r²SCAN+rVV10 by independent particles, moved to HSE06's gap, without excitons, local fields, phonons or spin–orbit coupling", "program": "dft", "known_error": "We have no test on magnets, and in our tests on 54 other crystals with direct gaps over 1.2 eV, it missed the refractive index measured below the gap by 3% on average."}, "notes": ["Spin–orbit coupling, which is left out, narrows the band gap by an estimated 0.08 eV, and may move the onsets by as much.", "The remaining notes are on the crystal's structure and ground state.", "r²SCAN+rVV10 can choose the wrong magnetic order, or give one to a crystal that really has none."], "caution": "Some of these results are doubtful; see the notes after them.", "structure": {"cell": {"a": 4.253, "c": 10.645}, "sites": [["Gd", "2d", "1/3", "2/3", 0.1484], ["Ge", "1a", 0, 0, 0], ["I", "2d", "1/3", "2/3", 0.6627]], "relaxed_in": "r²SCAN+rVV10", "starting_structure": "a calculated one from the Open Quantum Materials Database"}, "values": {"refractive_index_at_long_wavelengths": 3.42, "electronic_permittivity": 11.7, "refractive_index_at_589_nm": 2.55, "refractive_index_at_589_nm_by_polarisation": {"across c": 2.05, "along c": 3.37}, "birefringence_at_long_wavelengths": 0.86, "birefringence_at_589_nm": 1.367, "abbe_number": null, "onset_of_direct_absorption_at_1_per_μm_eV": 0.79, "onset_above_band_gap_eV": 0.29, "onset_of_direct_absorption_at_10_per_μm_eV": 0.87, "direct_absorption_at_589_nm_per_μm": 22, "efficiency_of_an_ideal_solar_cell_0.5_μm_thick_by_direct_absorption_percent": 12.2}, "ground_state": {"method": "r²SCAN+rVV10", "program": "dft", "energy_above_hull_meV_per_atom": 0, "magnetic_order": "antiferromagnetic"}, "notes_on_the_results": {"notes": ["Every transition is moved up by 0.14 eV, which makes the least direct gap 0.51 eV, as in HSE06. That is also its band gap, to within 0.02 eV.", "The transition across r²SCAN+rVV10's least direct gap is forbidden or nearly so: its Kane energy 2|p|²/m is under 0.01 eV. The first transition at that point whose mean Kane energy is 1 eV or more lies 0.29 eV higher.", "Some polarisation reaches 1 per μm at 0.77 eV, and at 1.25 eV all of them do, a spread of 0.48 eV. By axis, it is first reached at 0.78 eV across c and 1.25 eV along c.", "Up to 8 eV, the mean ε₂, smoothed by 0.1 eV, has peaks of 11 at 1.0 eV, 7.2 at 4.6 eV and 8.9 at 6.3 eV.", "Light of 589 nm lies above the direct gap, so the index there is the real part of a complex one, which we haven't tested and which can change fast with the wavelength. The mean index doesn't rise from 656 nm to 486, where it is 2.39 and 2.23, so it has no Abbe number.", "Sunlight (AM1.5G) offers 66.8 mA/cm² above the band gap of 0.50 eV, of which a film 500 nm thick on a mirror, with no reflection at its front, absorbs 56.7. With only the radiative loss of a perfect absorber with that gap, a film's efficiency would be 12.2%.", "In a magnet one shift for all transitions is crude, and those within an ion's own shell, which colour many such crystals, are missing. Its magnetic order, with its orbitals, has less symmetry than the given structure, and so adds to any difference between polarisations. Domains, or warmth, would average that part out. Local fields would lower the index and the absorption most for light polarised perpendicular to its layers. In our tests on four layered semiconductors, that index less the one within the layers was 0.2 to 0.6 too high, so a large birefringence may be half the real one, and a small one many times too small or of the wrong sign. If p, d or f levels of I form a band edge, spin–orbit coupling mixes them, which can brighten a weak or forbidden transition, though not one that parity forbids, and can shrink the spread between polarisations. r²SCAN+rVV10 misplaces the f levels of Gd, so the transitions from or to them are unreliable.", "The order of its spins splits polarisations that the given structure makes alike, so the spread of the onsets is unsure, and the birefringence may owe something to that order.", "Where absorption is strong near so narrow a direct gap, a small error in that gap changes the index greatly, even at long wavelengths. So the index, the permittivity and any birefringence may be far off.", "The onsets share the error of HSE06's gap. In our tests on 27 semiconductors to which it gave under 1 eV, HSE06 missed the measured gap by 0.2 eV on average.", "The remaining notes are on the crystal's structure and ground state.", "In r²SCAN+rVV10, a gap as narrow as this crystal's is often half the real one, or less."]}, "run_times": {"this_property": ["HSE06 single point with band energies, 2 runs (10 atoms, 30 k-points, bands at 6 k-points, spin-polarised): 48 to 64 s each on 16 vCPUs (AMD EPYC).", "PBEsol+U single point, 2 runs (10 atoms, 8 k-points, spin-polarised): 5 to 7 s each on 4 vCPUs (AMD EPYC).", "PBEsol+U search for the lowest filling of the orbitals (10 atoms, 8 k-points, spin-polarised, light settings): 26 s on 4 vCPUs (AMD EPYC).", "r²SCAN+rVV10 single point with independent-particle optics (10 atoms, 288 k-points, 190 bands, k·p interpolation between the k-points, spin-polarised): 2.1 min on 16 vCPUs (AMD EPYC).", "r²SCAN+rVV10 single point with independent-particle optics (10 atoms, 288 k-points, 1 k-point for the optics, 62 empty bands, spin-polarised): 73 s on 16 vCPUs (AMD EPYC).", "Together these used 85 vCPU-minutes."]}}